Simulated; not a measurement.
{"material": "amorphous SiO₂/largely crystalline HfO₂ with an oxide layer of 75% Dy and 25% Al", "family": "dipole layers between amorphous silica and largely crystalline hafnia", "design": {"dopant": "Dy", "codopant": "Al", "share": 25}, "added_cations_1e14_per_cm2": {"Al": 1.81, "Dy": 5.44}, "method": "Learned potentials made this structure. NEP89 quenched the two films, and PET-MAD relaxed them, and then, with every mass set to 25 u, melted the middle of the stack at 5000 K, held it at 3200 K for 4.5 ps, cooled it to 1400 K in 9 ps and then to 100 K, and relaxed it. r²SCAN in our DFT code at 500 eV (PAW, Γ point, dipole correction) then relaxed it for up to 12 steps, towards 0.12 eV/Å. Atoms tagged 0 stayed where the potentials put them, and those tagged 2 moved as one body. The undoped stacks' and crystalline oxides' values were calculated beforehand in our DFT code, with the same PAW files. A threshold shift is the vacuum step of a blank, which is the same stack with a layer of HfO₂, less this stack's. The learned potential is poor for open 4f shells, so it melted Y in place of Dy, and only the DFT relaxation tells the two apart. There Dy is trivalent, with its 4f electrons held in the core, so their levels are left out of the gap.", "check_against_measurements": "This method missed its check: for six elements, differences between mean shifts were 0.32 V off, where 0.25 was allowed and predicting no change gives 0.44. That supports a large change's direction, and not its size. The other quantities are unchecked. Measured with Al alone, in other stacks: +40 mV for each 10¹⁴/cm² (Suarez-Segovia et al., IEEE Electron Device Letters), and +0.12 V for 0.56 nm of its oxide (Zheng et al., IEEE Transactions on Electron Devices, 2022). Measured with Dy alone, in other stacks: about −0.25 V from a 1 nm cap, of which an unknown share reached the interface (Van Elshocht et al., Journal of Vacuum Science and Technology B 27, 209, 2009).", "limits": "There is no silicon channel, gate metal or fixed charge, and the layer was put at the interface by hand. The potentials have no explicit long-range electrostatics. PET-MAD's energies favour large dipoles more than r²SCAN's do, so it probably exaggerates differences between layers. The slab's free faces can set its gap. The melt's height is fixed by an assumed volume for each oxide, which the added thickness mostly repeats.", "note": "This is one small glass. Its step scatters from glass to glass by 0.6 to 1.2 V, depending on the layer, so only the mean of many is a prediction. A state's shares are as our DFT code divides it among the atoms, and another division would give other shares.", "caution": "Some of these results are doubtful; see the notes after them.", "zero_of_the_shifts": "The blank only adds HfO₂ to HfO₂, which should shift nothing, yet its vacuum step lies 0.26 ± 0.05 V from that of the stack with no layer, for an unknown cause. So the zero of these shifts is unsure by about that much, and those from the blank were mostly more negative than the measured ones.", "threshold_shift_of_all_cells_V": {"mean": -0.287, "standard_error": 0.082, "cells": 128, "mean_from_the_stack_with_no_layer": -0.023}, "r2SCAN": {"vacuum_step_hafnia_less_silica_eV": -1.507, "slab_gap_eV": 4.095, "highest_filled_state_shares": {"O": 0.94, "Si": 0.0, "Hf": 0.03, "Dy": 0.02, "Al": 0.0}, "lowest_empty_state_shares": {"O": 0.39, "Si": 0.0, "Hf": 0.61, "Dy": 0.0, "Al": 0.0}, "threshold_shift_V": -0.133, "largest_force_left_eV_per_angstrom": 0.105, "dopants": {"Al": {"effective_coordination_number": 4.27, "oxygen_bond_angstrom": 1.799, "share_of_its_oxygens_on_Si": 0.22, "share_of_its_oxygens_on_Hf": 0.67}, "Dy": {"effective_coordination_number": 5.16, "oxygen_bond_angstrom": 2.269, "share_of_its_oxygens_on_Si": 0.33, "share_of_its_oxygens_on_Hf": 0.63}}, "Si_O_Si_bridges": 45, "oxygens_on_one_Si": 7, "O_O_bonds": 0}, "HSE06_on_that_structure": {"vacuum_step_hafnia_less_silica_eV": -1.619, "slab_gap_eV": 5.127}, "structure_from_the_learned_potentials": {"cell_angstrom": [10.5, 10.5, 29.0], "elements": "O O Si O Si O Si O O O O Si O Si O O Si O O O O O O Si O O O O Si O O O Si Si Si O O Si O O Si O Si O O Si Si O O Si O Si Si O Si Si O O O O O O O O O O O Si O O Si Si O O Hf Hf O O O Hf Hf O O O O Hf Hf O Hf O Hf Hf O O O O O O O Hf Hf O O O O O O O O O Hf Hf O O O Hf Hf O O Hf O Hf O O O O Hf O Hf Hf O Hf Hf O O O O O Hf O Hf O O O Dy O O O O Dy O O Al O O O O O Dy Al Dy Dy O Dy", "tags": "00001100111011010101000000110000100001011011001110101111010001100100101011122122111212212221211121221111211112211212122221222111222112221212122111111111111111111111", "positions_angstrom": [[2.664, 7.051, 7.494], [5.564, 3.476, 7.965], [6.219, 0.589, 6.995], [2.446, 10.055, 8.905], [5.289, 2.444, 11.402], [6.85, 10.329, 10.376], [6.163, 3.412, 6.464], [1.375, 8.033, 5.461], [7.442, 7.525, 13.265], [6.813, 6.364, 10.127], [0.312, 7.814, 12.096], [8.824, 4.387, 7.283], [5.38, 3.137, 12.858], [5.815, 10.087, 11.633], [7.292, 1.156, 8.107], [2.897, 7.025, 12.058], [5.41, 6.345, 5.971], [4.109, 7.088, 9.813], [6.736, 7.254, 5.662], [0.068, 9.639, 10.182], [0.376, 8.959, 7.712], [8.032, 5.595, 7.963], [9.531, 3.603, 8.523], [0.558, 3.048, 8.545], [3.46, 4.846, 8.543], [6.916, 9.828, 6.261], [4.81, 0.886, 11.607], [4.993, 8.705, 11.56], [0.179, 8.973, 6.114], [4.008, 6.889, 5.277], [3.392, 2.081, 8.565], [5.607, 4.732, 5.647], [10.462, 4.52, 12.592], [7.649, 8.38, 6.453], [3.836, 6.4, 8.421], [9.908, 4.815, 6.142], [5.872, 1.86, 5.998], [9.739, 8.597, 11.131], [5.21, 6.528, 7.57], [1.528, 7.596, 9.83], [9.866, 2.78, 10.96], [7.77, 8.082, 8.063], [4.419, 7.206, 11.385], [9.072, 7.404, 10.188], [9.162, 8.438, 5.815], [3.307, 0.58, 7.943], [7.906, 6.834, 9.086], [8.834, 9.42, 12.159], [0.02, 2.811, 12.483], [0.934, 4.253, 6.037], [9.307, 5.299, 13.462], [4.21, 3.451, 8.829], [7.469, 1.218, 9.757], [6.276, 3.394, 16.06], [1.161, 9.057, 9.121], [7.835, 9.063, 13.431], [0.987, 2.714, 5.415], [4.312, 3.404, 10.494], [1.383, 4.032, 7.566], [1.86, 5.415, 5.403], [4.829, 0.07, 7.691], [0.792, 2.843, 10.106], [8.963, 1.575, 10.332], [2.594, 0.757, 6.488], [7.766, 3.491, 6.483], [6.623, 2.418, 10.478], [0.278, 0.039, 5.608], [2.464, 6.873, 5.874], [5.143, 5.976, 12.126], [0.528, 1.597, 7.797], [1.429, 6.937, 11.338], [1.073, 1.298, 6.267], [10.143, 3.552, 20.063], [4.848, 8.934, 17.968], [8.751, 5.265, 19.517], [2.479, 8.773, 23.302], [1.009, 8.776, 21.909], [2.386, 3.491, 19.719], [8.98, 8.784, 21.701], [2.481, 1.771, 23.302], [8.567, 8.852, 19.669], [10.092, 0.089, 20.061], [3.995, 5.441, 14.852], [1.334, 0.024, 23.723], [10.013, 1.872, 18.124], [2.48, 5.269, 23.3], [10.397, 3.522, 22.186], [10.202, 6.86, 19.974], [7.734, 5.274, 23.286], [3.778, 7.022, 23.672], [5.143, 7.023, 22.196], [3.504, 1.723, 19.52], [3.777, 0.022, 23.677], [2.009, 1.627, 18.011], [4.601, 7.033, 19.967], [3.008, 2.603, 14.38], [8.98, 1.773, 21.704], [4.863, 0.061, 19.999], [1.012, 5.272, 21.903], [5.141, 0.023, 22.199], [3.67, 5.14, 19.673], [7.527, 8.93, 17.6], [1.853, 3.9, 16.515], [2.198, 5.854, 18.551], [3.726, 8.777, 21.716], [7.385, 5.255, 17.934], [9.958, 8.793, 18.288], [4.929, 3.531, 19.975], [1.959, 8.637, 18.325], [6.256, 8.774, 21.903], [5.144, 3.522, 22.196], [0.886, 3.381, 18.366], [7.602, 3.543, 19.755], [6.258, 1.771, 21.91], [9.507, 7.216, 16.454], [10.399, 7.024, 22.185], [3.596, 8.946, 19.557], [9.031, 7.026, 23.654], [6.587, 0.021, 23.721], [7.733, 8.775, 23.288], [8.984, 5.275, 21.701], [3.028, 5.483, 16.5], [1.333, 3.523, 23.723], [9.029, 0.026, 23.664], [3.73, 1.77, 21.716], [2.347, 0.047, 19.876], [0.796, 10.485, 18.399], [6.28, 0.52, 16.0], [7.735, 1.772, 23.292], [10.395, 0.026, 22.189], [3.778, 3.519, 23.672], [6.116, 0.108, 17.926], [8.653, 1.818, 19.633], [6.258, 5.274, 21.902], [6.588, 3.527, 23.717], [1.336, 7.021, 23.717], [7.582, 7.093, 19.762], [9.028, 3.525, 23.657], [0.577, 7.092, 18.019], [3.73, 5.269, 21.716], [6.238, 3.538, 18.038], [1.012, 1.774, 21.907], [6.589, 7.025, 23.716], [7.506, 0.051, 19.653], [8.789, 1.437, 16.084], [9.177, 4.254, 11.213], [8.423, 9.502, 14.871], [1.47, 6.626, 16.166], [4.82, 1.808, 17.966], [10.13, 5.379, 15.518], [6.581, 10.114, 13.068], [10.215, 2.914, 15.431], [9.031, 8.904, 16.472], [4.673, 5.212, 17.839], [10.162, 10.358, 16.542], [7.488, 1.831, 17.893], [1.181, 4.552, 13.874], [1.024, 5.366, 11.538], [3.477, 4.631, 13.037], [1.42, 3.077, 14.92], [6.184, 7.085, 18.124], [7.425, 5.763, 12.093], [10.152, 5.058, 17.911], [5.112, 2.064, 14.975]]}, "structure_after_r2SCAN": {"cell_angstrom": [10.5, 10.5, 29.0], "elements": "O O Si O Si O Si O O O O Si O Si O O Si O O O O O O Si O O O O Si O O O Si Si Si O O Si O O Si O Si O O Si Si O O Si O Si Si O Si Si O O O O O O O O O O O Si O O Si Si O O Hf Hf O O O Hf Hf O O O O Hf Hf O Hf O Hf Hf O O O O O O O Hf Hf O O O O O O O O O Hf Hf O O O Hf Hf O O Hf O Hf O O O O Hf O Hf Hf O Hf Hf O O O O O Hf O Hf O O O Dy O O O O Dy O O Al O O O O O Dy Al Dy Dy O Dy", "tags": "00001100111011010101000000110000100001011011001110101111010001100100101011122122111212212221211121221111211112211212122221222111222112221212122111111111111111111111", "positions_angstrom": [[2.664, 7.051, 7.494], [5.564, 3.476, 7.965], [6.219, 0.589, 6.995], [2.446, 10.055, 8.905], [5.357, 2.572, 11.385], [6.696, 10.395, 10.329], [6.163, 3.412, 6.464], [1.375, 8.033, 5.461], [7.397, 7.511, 13.272], [6.899, 6.391, 10.172], [0.27, 7.848, 12.055], [8.824, 4.387, 7.283], [5.582, 3.41, 12.75], [5.678, 10.189, 11.6], [7.292, 1.156, 8.107], [2.809, 7.021, 12.001], [5.41, 6.345, 5.971], [4.1, 7.146, 9.775], [6.736, 7.254, 5.662], [0.071, 9.688, 10.168], [0.376, 8.959, 7.712], [8.032, 5.595, 7.963], [9.531, 3.603, 8.523], [0.558, 3.048, 8.545], [3.46, 4.846, 8.543], [6.916, 9.828, 6.261], [4.797, 1.07, 11.669], [4.719, 8.898, 11.488], [0.179, 8.973, 6.114], [4.008, 6.889, 5.277], [3.392, 2.081, 8.565], [5.607, 4.732, 5.647], [10.428, 4.601, 12.436], [7.649, 8.38, 6.453], [3.836, 6.4, 8.421], [9.908, 4.815, 6.142], [5.872, 1.86, 5.998], [9.716, 8.596, 11.031], [5.21, 6.528, 7.57], [1.527, 7.644, 9.783], [9.839, 2.751, 10.964], [7.77, 8.082, 8.063], [4.316, 7.348, 11.345], [9.199, 7.392, 10.04], [9.162, 8.438, 5.815], [3.307, 0.58, 7.943], [7.952, 6.829, 9.077], [8.674, 9.368, 11.935], [-0.013, 2.877, 12.498], [0.934, 4.253, 6.037], [9.304, 5.397, 13.32], [4.21, 3.451, 8.829], [7.44, 1.228, 9.746], [6.793, 3.89, 15.749], [1.149, 9.098, 9.109], [7.764, 9.069, 13.277], [0.987, 2.714, 5.415], [4.305, 3.477, 10.499], [1.383, 4.032, 7.566], [1.86, 5.415, 5.403], [4.829, 0.07, 7.691], [0.767, 2.802, 10.108], [8.927, 1.534, 10.374], [2.594, 0.757, 6.488], [7.766, 3.491, 6.483], [6.626, 2.488, 10.393], [0.278, 0.039, 5.608], [2.464, 6.873, 5.874], [5.098, 6.163, 12.069], [0.528, 1.597, 7.797], [1.355, 6.964, 11.251], [1.073, 1.298, 6.267], [10.318, 4.135, 19.661], [4.994, 9.499, 17.576], [8.973, 5.872, 19.141], [2.643, 9.377, 22.906], [1.173, 9.38, 21.513], [2.536, 4.128, 19.158], [9.143, 9.388, 21.306], [2.645, 2.375, 22.906], [8.774, 9.411, 19.291], [10.257, 0.65, 19.694], [4.207, 5.469, 14.592], [1.497, 0.628, 23.327], [10.083, 2.372, 17.813], [2.644, 5.873, 22.904], [10.561, 4.126, 21.791], [10.384, 7.51, 19.579], [7.898, 5.878, 22.89], [3.942, 7.626, 23.276], [5.307, 7.627, 21.8], [3.638, 2.359, 19.038], [3.941, 0.626, 23.281], [2.121, 2.182, 17.514], [4.815, 7.642, 19.594], [3.088, 2.909, 14.172], [9.144, 2.377, 21.308], [5.011, 0.697, 19.529], [1.176, 5.876, 21.508], [5.305, 0.627, 21.803], [3.839, 5.738, 19.271], [7.682, 9.496, 17.324], [2.222, 4.513, 16.282], [2.513, 6.676, 18.161], [3.89, 9.381, 21.32], [7.629, 5.868, 17.561], [10.143, 9.405, 17.877], [5.085, 4.091, 19.574], [2.13, 9.312, 17.866], [6.419, 9.378, 21.507], [5.308, 4.126, 21.8], [0.936, 3.896, 17.866], [7.782, 4.168, 19.393], [6.421, 2.375, 21.514], [9.723, 7.787, 16.156], [10.562, 7.628, 21.789], [3.734, 9.553, 19.139], [9.194, 7.63, 23.258], [6.751, 0.625, 23.325], [7.896, 9.379, 22.892], [9.147, 5.879, 21.305], [3.285, 6.123, 16.128], [1.497, 4.127, 23.327], [9.192, 0.63, 23.269], [3.893, 2.374, 21.32], [2.502, 0.687, 19.446], [0.918, 11.08, 17.985], [6.54, 1.084, 15.702], [7.899, 2.376, 22.896], [10.559, 0.63, 21.793], [3.941, 4.123, 23.276], [6.298, 0.642, 17.629], [8.778, 2.372, 19.316], [6.421, 5.878, 21.506], [6.752, 4.131, 23.321], [1.5, 7.625, 23.322], [7.773, 7.659, 19.426], [9.192, 4.129, 23.262], [0.796, 7.714, 17.595], [3.893, 5.873, 21.32], [6.478, 4.182, 17.71], [1.175, 2.378, 21.511], [6.753, 7.629, 23.32], [7.661, 0.583, 19.368], [8.787, 2.152, 15.813], [9.136, 4.224, 11.155], [8.452, 9.666, 14.574], [1.668, 7.167, 15.717], [4.924, 2.454, 17.422], [10.293, 5.955, 15.192], [6.473, 10.055, 12.984], [10.506, 3.576, 15.606], [9.168, 9.463, 16.144], [4.925, 5.788, 17.472], [10.146, 11.0, 16.12], [7.558, 2.368, 17.678], [1.245, 4.814, 13.628], [0.914, 5.406, 11.29], [3.488, 4.72, 12.767], [1.63, 3.54, 14.852], [6.364, 7.666, 17.81], [7.292, 5.699, 12.15], [10.409, 5.69, 17.561], [5.211, 2.662, 14.998]]}, "notes_on_the_results": {"known_limit": "Where our DFT code holds a lanthanide's 4f shell in the core, it uses pslibrary's PAW files with an added f projector. That projector was set by agreement with VASP, so a repeat in VASP isn't wholly independent. "}, "run_times": ["melt and quench of 2 cells with the learned potential PET-MAD, 64 runs (164 atoms): 2,226 to 5,604 s each on 4 vCPUs (AMD EPYC, Intel Xeon).", "r²SCAN relaxation in our DFT code, 128 runs (164 atoms): 126 to 999 s each on 16 vCPUs (AMD EPYC, Intel Xeon).", "HSE06 single point in our DFT code, 4 runs (164 atoms): 630 to 1,630 s each on 16 vCPUs (AMD EPYC, Intel Xeon)."]}